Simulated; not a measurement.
{"material": "amorphous Ta₅₀Zr₃₀La₂₀ oxide", "nominal_atomic_percent": {"La": 6.35, "O": 68.25, "Ta": 15.87, "Zr": 9.52}, "how_its_cells_were_made": "The learned potential PET-MAD-S 1.6 cooled 6 melts of about 99 atoms (starting temperature 4000 to 4500 K) at 88 to 99 K/ps, with its pressure corrected to DFT's, to 45% of their starting temperature, and then to 300 K in a few ps. VASP, in r²SCAN+rVV10 without spin, then relaxed each glass's atoms and volume at 0 K. Springs kept the hot anions from pairing. So fast a quench leaves more disorder than a real glass has, and the composition may really crystallise or unmix.", "cell": "Number 2 of 6. One cell's values scatter about the glass's.", "atoms_in_the_cell": {"La": 6, "O": 67, "Ta": 16, "Zr": 9}, "structure": {"method": "A learned potential's quench, last relaxed in r²SCAN+rVV10 by our DFT code.", "cubic_cell_side_angstrom": 11.034, "positions_angstrom": {"La": [[5.41, 7.66, 7.46], [4.96, 1.14, 1.33], [1.0, 1.23, 6.5], [10.01, 3.94, 8.82], [8.69, 2.77, 5.71], [6.01, 3.76, 9.52]], "O": [[7.83, 2.52, 8.31], [1.06, 10.02, 5.32], [10.71, 7.49, 1.76], [2.91, 10.53, 7.14], [6.73, 1.64, 3.23], [7.64, 10.28, 0.7], [8.92, 8.63, 6.57], [7.03, 6.63, 5.68], [4.82, 1.82, 7.97], [3.29, 1.82, 5.85], [3.86, 4.27, 10.95], [0.44, 6.43, 5.67], [1.44, 6.26, 10.4], [8.16, 10.69, 9.19], [6.0, 3.83, 6.67], [9.65, 6.05, 3.79], [3.41, 9.16, 9.39], [6.9, 0.89, 6.0], [1.32, 3.49, 9.69], [4.07, 0.82, 3.55], [1.47, 9.02, 2.69], [4.49, 3.68, 4.75], [6.35, 5.91, 8.54], [1.19, 5.25, 3.15], [3.74, 6.67, 1.4], [8.92, 7.23, 8.75], [9.15, 5.03, 6.71], [8.46, 7.23, 0.42], [8.04, 10.13, 4.44], [9.73, 10.14, 2.02], [1.07, 2.82, 1.15], [7.9, 7.74, 2.82], [8.15, 4.72, 10.1], [2.36, 4.2, 6.1], [3.12, 1.01, 10.85], [5.31, 5.8, 3.44], [4.33, 5.89, 6.15], [10.42, 1.68, 10.0], [3.82, 3.25, 2.33], [1.78, 1.02, 8.81], [3.77, 6.7, 9.44], [1.74, 5.95, 8.06], [7.65, 4.98, 1.99], [6.19, 3.22, 1.06], [1.63, 8.63, 10.94], [10.02, 0.79, 4.98], [6.13, 10.1, 2.73], [1.34, 2.55, 3.85], [4.57, 9.63, 5.24], [5.93, 6.13, 0.17], [5.02, 9.75, 0.36], [10.3, 10.6, 7.25], [2.49, 7.52, 4.74], [6.38, 8.2, 9.77], [3.78, 4.18, 8.37], [10.12, 9.48, 10.51], [0.51, 8.44, 8.3], [5.9, 0.91, 10.12], [8.59, 1.88, 1.13], [10.26, 4.85, 1.3], [5.63, 10.19, 8.32], [9.57, 3.15, 3.27], [10.24, 8.44, 4.38], [7.24, 4.01, 4.26], [10.52, 2.73, 7.07], [2.89, 7.92, 7.14], [0.55, 0.18, 0.66]], "Ta": [[1.27, 1.66, 10.6], [9.05, 6.23, 1.93], [2.76, 9.28, 5.74], [3.22, 2.49, 3.93], [2.24, 6.07, 6.22], [0.23, 3.76, 2.55], [0.42, 9.21, 1.2], [1.98, 7.78, 9.21], [5.97, 5.18, 5.04], [9.92, 10.02, 5.43], [2.59, 4.9, 9.75], [6.49, 10.07, 10.22], [7.63, 6.5, 9.89], [7.98, 9.53, 2.62], [7.71, 3.02, 2.35], [4.16, 3.33, 6.72]], "Zr": [[5.89, 0.01, 4.45], [4.54, 7.71, 0.01], [6.76, 0.94, 7.95], [0.7, 7.23, 3.63], [9.19, 6.67, 5.72], [4.92, 5.03, 1.63], [9.46, 0.32, 0.13], [9.7, 9.14, 8.55], [3.65, 0.11, 8.95]]}}, "density": {"method": "The volume that VASP's r²SCAN+rVV10 gave after the learned potential's quench.", "known_error": "It was 4% from the measured density (root mean square) in 45 oxide glasses and dense films.", "g_per_cm3": 6.95}, "thermal_conductivity": {"method": "Calculated by the harmonic theory of Allen and Feldman, in r²SCAN+rVV10 without spin, by our plane-wave PAW DFT code. That relaxed the cell's atoms again at its volume, to 0.003 eV/Å, and found its force constants by perturbation theory, at 500 eV and Γ. They were interpolated to 4×4×4 wavevectors, with the long-ranged forces of the Born charges. A mode's diffusivity sums its couplings to the others by the heat flux, and we gave that sum's delta function a Gaussian's standard deviation of 1.1 meV, which is four spacings of the lower half of the modes. The modes have Bose–Einstein statistics, and the structure is frozen at every temperature. Anharmonicity, the long free paths of sound waves, any electrons' heat and a film's interfaces are left out.", "known_error": "It usually reads low, and it failed its check on films. For about 55 bulk oxide glasses at room temperature, it gave a median 0.8 of the measured value, and 0.65 to 1.1 for eight in ten. About a quarter of those were measured as diffusivities, which we multiplied by our own heat capacities. For 19 oxide and nitride films the median was 0.8 too, but that range was 0.5 to 1.6, and it predicted the changes between one laboratory's films no better than assuming none. In–Zn and In–Ga–Zn oxides read 0.45 to 0.75, and no oxide of Hf or Zr could be checked. Other temperatures are nearly unchecked, and the cold values can be much lower still, as Si₃N₄'s was at 100 K.", "at_300_k_w_per_m_k": 0.738, "along_x_y_and_z_at_300_k_w_per_m_k": [0.701, 0.775, 0.738], "by_temperature_w_per_m_k": {"100 K": 0.374, "150 K": 0.511, "200 K": 0.612, "250 K": 0.685, "300 K": 0.738, "400 K": 0.804, "500 K": 0.841, "600 K": 0.864}}, "dielectric_response": {"method": "Perturbation theory in r²SCAN+rVV10 by our DFT code, on a shifted 2×2×2 mesh, with the ions' part from the harmonic modes at Γ. One soft mode can dominate that part in a cell.", "known_error": "These weren't themselves checked against measurements. In 356 oxide cells both constants were a median 2% above those of a method in VASP, whose static constant erred by about 25% against measured oxides. That one was 1.6 to 1.8 times too high for five of nine films with much La or Zr, and only 0.4 to 0.6 of the four highest measured constants, those of Nb₂O₅, SrTa₂O₆, LaLuO₃ and a bismuth borate.", "electronic_dielectric_constant": 4.39, "static_dielectric_constant": 22.0, "mean_born_charges_e": {"La": 4.32, "O": -2.51, "Ta": 5.96, "Zr": 5.21}}, "run_times": ["r²SCAN+rVV10 relaxation, perturbation theory with a field and Allen–Feldman sums in our DFT code (98 atoms): 565 s on 16 vCPUs (AMD EPYC)."]}